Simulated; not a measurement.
{"what": "the B 1s and O 1s XPS lines at a defect", "defect": "interstitial B", "place": "2.4 Å from the electrode's outer plane at interface 1", "stack": "amorphous HfO₂ between TiN(001) electrodes with 5.2 more O per nm²", "series": ["XPS lines: Interstitials at interface 1, in a stack of amorphous HfO₂ between TiN(001) electrodes with 5.2 more O per nm², by the element"], "model": "The clean cell has 301 atoms and an area of 116 Å², with sides of 10.8 and 10.8 Å. It repeats the electrode and the oxide with no vacuum, so it's a shorted capacitor with two interfaces, whose outer planes of metal are 20.0 Å apart. The electrode is 5 atomic planes of rock-salt TiN(001). It has r²SCAN's lattice. The oxide has 6 O atoms beyond its formula for each interface. So thin a glass lies partly in layers along the electrodes. In r²SCAN this glass's bands lie about 0.3 eV higher in its middle than near its faces, which a charged defect feels. The learned potential PET-MAD melted the oxide and cooled it over 19 ps to its bulk's density, with springs that kept the electrode whole and the layers from mixing. r²SCAN took the lowest of 3 such stacks, tried 14 local disturbances on it (none of the last round lowered it by over 0.06 eV), and relaxed its atoms and period. It is one model, and a real interface has many structures. A barrier comes from a straight line through the oxide's inner potentials, extended towards the metal, though in a glass they can bend. ", "method": "XPS binding energies by ΔSCF in VASP 6.6.1, with plane waves to 420 eV and PAW potentials, in the meta-GGA r²SCAN, the meta-GGA LAK and the GGA PBEsol, each self-consistent. A binding energy is the total energy with one core electron taken from one atom, less the ground state's, with the atoms held. The valence electrons relax about the hole. The hole is spherical and has no spin, and the other core electrons are frozen, so there are no multiplets, spin–orbit splittings, satellites or widths. The structures were relaxed beforehand in our DFT code's r²SCAN. The runs have the one k-point (¼, ¼, 0), 0.2 eV of Gaussian smearing and no spin. The electron goes to the Fermi level, so the cell stays neutral. The hole's periodic images are removed by this study's own model of a Gaussian charge between grounded plates, with the oxide's calculated optical permittivity. The metal's electrons screen the hole, partly on its own atom, whose gain is counted in the bands within about 1 eV of the Fermi level. Holes are made only in the metal and within about 5.5 Å of it, since in so small a cell a further one and its images can pull the oxide's conduction band down to the Fermi level. The defect has the lowest form that a search found near its site, from starts that were built by rule or proposed by learned potentials. It's named as it was built, and its bonds show what it became. Only a few of the added and near atoms have a hole. Most near ones were picked for a bond to an added atom or for the largest change of their potential in our DFT code, so they aren't typical. The Fermi level sets its charge. Its own images are removed by that model too, with the static permittivity and a charge that is fitted to the far atoms' levels. The PAW files are B_GW, Hf_sv_GW, N, O and Ti_sv. Where mixing didn't settle, a run went on by direct minimisation, and any error from FEXCP is that first try's.", "known_errors": "Against measurements, this study's HSE06 values (r²SCAN's at metals) were off on average by 0.32 eV (28.4%) in 55 shifts of atoms at interfaces or defects (with the right sign in 50 of the 51 of 0.3 eV or more), 0.33 eV (12.1%) in 16 shifts between layers (with the right sign in 16 of the 16 of 0.3 eV or more) and 0.42 eV (42% of a typical shift of 1 eV) in 38 lines counted from another element's or from a metal's Fermi level. Our marks are 25% with nine right signs in ten for each of the first two groups, and 0.5 eV for the third. By those, the first misses. Without GeO₂'s values, whose miss led us to change Ge's PAW file, the first group was 0.29 eV (26.6%) off, and the first misses. 49 more measured values have no calculated one. A measured peak's assignment to a bonding is itself often inferred, and some were measured on another shell, as Ga's and Ge's 3d. Of the shifts in the first two groups, O's 12 were 0.50 eV (32.1%) off. As a test of the frozen core, HSE06's shifts between gas molecules were set against all-electron ΔSCF in PySCF: B 1s was, in one shift, 0.33 eV (7%) too large; O 1s was, on average over 15 shifts, 0.02 eV (1%) off. The oxide's binding energies include this model's interface dipole, and are probably too high: against 18 measurements, such stacks' barriers for electrons in our DFT code's HSE06 were 0.8 eV off on average (25%) with oxidised interfaces and 1.3 eV (42%) with stoichiometric ones, mostly too low. In r²SCAN, in two stacks on Ru, a 4 × 4 mesh of k-points lowered the metal's line by 0.12 to 0.13 eV, which can be most of a metal atom's shift, and six of the oxide's by up to 0.06 eV (6% of a shift of 1 eV). In four stacks, twice the area moved eight of the oxide's lines by −0.07 to +0.12 eV. It raised most those whose hole draws part of an electron into the oxide, as happens where the barrier is low. ", "notes": ["With the defect, 13 bonds beyond the defect's own atoms have formed or broken, so the changes include a rearrangement of the stack.", "In r²SCAN this glass's bands lie about 0.3 eV higher in its middle than near its faces, which a charged defect feels. "], "conventions": "A shift is positive where the binding energy is higher, and counts from a layer's mean line in the clean stack: O 1s from that of the amorphous HfO₂. A mean line is that of the layer's regular inner atoms, with their mean initial state and the mean screening of up to three of them. In the oxide they are those 3 to 5.5 Å from the metal, which screens them more than it would a thick film, and so unevenly that this zero is uncertain by a few tenths of an eV. A shift's initial-state part is that of the core's Kohn–Sham level in the ground state, and its final-state part is the rest, which comes from how the hole is screened. Each binding energy is calculated as a difference from the same line in a gas, and put on an absolute scale by the measured B 1s at 202.85 eV in BF₃ (as given in Beach, Lawrence Berkeley Laboratory report LBL-19459, 1985) and O 1s at 539.9 eV in H₂O (as given in Huang, J. Chem. Theory Comput., 20, 7990, 2024). A shift uses no measured value. Bader charges are our DFT code's, in r²SCAN, without the hole. Atoms keep their numbers in the clean stack. A depth counts from the plane that divides two layers, which an interface's own atoms can lie on either side of. Added atoms follow the last. A change is an atom's binding energy with the defect, less its own in the clean stack. Places in Å count from the defect's centre, with z across the layers.", "mean_lines_of_the_clean_stack": [{"line": "O 1s", "layer": "amorphous HfO₂", "inner_atoms": 31, "of_which_a_hole_counts_in_the_mean": 3, "shift_eV": "the zero", "O 1s binding energy from the Fermi level, eV": {"r²SCAN": 530.04, "LAK": 530.01, "PBEsol": 530.18}, "standard_deviation_of_their_initial_state_shifts_in_PBEsol_eV": 0.27, "part of the line that is screening by the other layers, in the continuum model, eV": -0.31}], "the_same_atoms_in_the_clean_stack": [{"atom": "O216", "place": "3.8 Å into the amorphous HfO₂ from the electrode's outer plane at interface 1", "bonds_angstrom": {"Hf176": 2.048, "Hf134": 2.074, "Hf201": 2.093}, "bond_angles_degrees": [103, 113, 131], "bader_charge": -1.32, "O 1s shift, eV": {"r²SCAN": 0.01, "LAK": 0.03, "PBEsol": 0.01}, "parts_of_PBEsol's_shift_eV": {"initial_state": -0.07, "final_state": 0.08}, "O 1s binding energy from the Fermi level, eV": {"r²SCAN": 530.05, "LAK": 530.04, "PBEsol": 530.19}, "its_gain_of_electrons_with_the_hole_in_r²SCAN": 0.0}, {"atom": "O192", "place": "2.0 Å into the amorphous HfO₂ from the electrode's outer plane at interface 1", "bonds_angstrom": {"Ti128": 1.87, "Hf201": 2.049, "Hf164": 2.442}, "bond_angles_degrees": [110, 122, 127], "bader_charge": -1.28, "O 1s shift, eV": {"r²SCAN": 0.01, "LAK": 0.06, "PBEsol": -0.05}, "parts_of_PBEsol's_shift_eV": {"initial_state": 0.54, "final_state": -0.59}, "O 1s binding energy from the Fermi level, eV": {"r²SCAN": 530.05, "LAK": 530.07, "PBEsol": 530.13}, "its_gain_of_electrons_with_the_hole_in_r²SCAN": 0.0}], "with_the_defect": [{"place": "2.4 Å into the amorphous HfO₂ from the electrode's outer plane at interface 1", "new_bonds_angstrom": {"N120–Hf201": 2.27, "O132–Hf201": 2.06, "O142–Hf280": 2.23, "Hf176–O268": 2.51, "Hf191–O213": 2.56, "O192–B302": 1.42, "Hf201–O291": 2.22, "O216–B302": 1.38, "O287–B302": 1.36}, "broken_bonds_angstrom": {"O135–Hf201": 3.75, "O142–Hf201": 3.64, "Hf164–O192": 3.15, "Hf191–O268": 3.35, "Hf199–O287": 2.98, "Hf201–O216": 2.84, "O252–Hf262": 2.83}, "atoms_with_a_hole": [{"atom": "B302", "which": "added", "place": "2.4 Å into the amorphous HfO₂ from the electrode's outer plane at interface 1", "bonds_angstrom": {"O287": 1.358, "O216": 1.375, "O192": 1.417}, "bond_angles_degrees": [111, 122, 127], "bader_charge": 2.42, "B 1s binding energy from the Fermi level, eV": {"r²SCAN": 192.15, "LAK": 192.26, "PBEsol": 192.21}, "its_gain_of_electrons_with_the_hole_in_r²SCAN": 0.15}, {"atom": "O216", "which": "bonded to the added B", "place": "3.5 Å into the amorphous HfO₂ from the electrode's outer plane at interface 1", "bonds_angstrom": {"B302": 1.375, "Hf134": 2.149, "Hf176": 2.256}, "bond_angles_degrees": [105, 117, 138], "bader_charge": -1.54, "O 1s shift, eV": {"r²SCAN": 1.42, "LAK": 1.5, "PBEsol": 1.29}, "parts_of_PBEsol's_shift_eV": {"initial_state": 0.75, "final_state": 0.54}, "O 1s binding energy from the Fermi level, eV": {"r²SCAN": 531.46, "LAK": 531.51, "PBEsol": 531.47}, "its_gain_of_electrons_with_the_hole_in_r²SCAN": 0.0, "change_eV": {"r²SCAN": 1.4, "LAK": 1.47, "PBEsol": 1.28}, "parts_of_PBEsol's_change_eV": {"initial_state": 0.82, "final_state": 0.46}}, {"atom": "O192", "which": "bonded to the added B", "place": "1.9 Å into the amorphous HfO₂ from the electrode's outer plane at interface 1", "bonds_angstrom": {"B302": 1.417, "Ti128": 2.062, "Hf201": 2.116}, "bond_angles_degrees": [97, 110, 119], "bader_charge": -1.51, "O 1s shift, eV": {"r²SCAN": 1.64, "LAK": 1.76, "PBEsol": 1.46}, "parts_of_PBEsol's_shift_eV": {"initial_state": 1.29, "final_state": 0.17}, "O 1s binding energy from the Fermi level, eV": {"r²SCAN": 531.68, "LAK": 531.78, "PBEsol": 531.64}, "its_gain_of_electrons_with_the_hole_in_r²SCAN": 0.0, "change_eV": {"r²SCAN": 1.63, "LAK": 1.7, "PBEsol": 1.51}, "parts_of_PBEsol's_change_eV": {"initial_state": 0.75, "final_state": 0.76}}], "near_atoms_angstrom": {"B302": [0.0, 0.0, 0.0], "O287": [-1.21, 0.4, -0.46], "O216": [0.67, 0.5, 1.09], "O192": [0.7, -1.08, -0.59], "O212": [-1.52, -1.23, 1.93], "N121": [0.46, 0.91, -2.6], "Hf201": [2.77, -0.86, -0.24], "Ti129": [-1.63, 0.45, -2.42], "O132": [2.67, 1.19, -0.47], "Ti128": [0.78, -1.22, -2.64], "Hf134": [0.03, -0.21, 3.02], "O188": [-0.25, 3.08, -0.43], "Hf164": [-1.75, -2.66, 0.62], "N127": [-1.22, -1.63, -2.62], "O145": [-1.1, 1.81, 2.59], "Hf176": [2.49, 1.76, 1.51], "O142": [1.06, -1.89, 2.8]}, "PBEsol's initial-state changes of the near atoms' lines, with no hole, eV": {"O287 1s": 0.47, "O216 1s": 0.82, "O192 1s": 0.75, "O212 1s": 0.38, "N121 1s": 0.11, "Hf201 4f": 0.35, "Ti129 2p": 0.49, "O132 1s": 0.51, "Ti128 2p": -0.41, "Hf134 4f": 0.01, "O188 1s": 0.15, "Hf164 4f": -0.17, "N127 1s": 0.13, "O145 1s": 0.03, "Hf176 4f": 0.36, "O142 1s": -0.37}}], "agreement_of_the_functionals_on_the_changes": {"margin": 0.1, "all methods": {"on_each_atom's_sign": {"agree": 2, "disagree": 0}, "on_each_pair's_order": {"agree": 1, "disagree": 0}}, "LAK against r²SCAN": {"on_each_atom's_sign": {"agree": 2, "disagree": 0}, "on_each_pair's_order": {"agree": 1, "disagree": 0}, "mean_difference": 0.07, "mean_absolute_difference_as_percent_of_the_mean_size": 4.6, "mean_absolute_difference_in_changes_between_atoms_as_percent_of_their_mean_size": 0.0}, "PBEsol against r²SCAN": {"on_each_atom's_sign": {"agree": 2, "disagree": 0}, "on_each_pair's_order": {"agree": 1, "disagree": 0}, "mean_difference": -0.12, "mean_absolute_difference_as_percent_of_the_mean_size": 7.9, "mean_absolute_difference_in_changes_between_atoms_as_percent_of_their_mean_size": 0.0}}, "median minutes for one hole on 32 CPUs, with each functional starting from the last one's orbitals": {"PBEsol": 15.4, "r²SCAN": 9.7, "LAK": 8.8}, "run_times": ["single points of the ground state in VASP, in PBEsol, then r²SCAN, then LAK, 2 runs (301 to 302 atoms): 1,699 to 3,814 s each on 32 vCPUs (AMD EPYC, Intel Xeon).", "single points with a core hole in VASP, in PBEsol, then r²SCAN, then LAK, 8 runs (301 to 302 atoms): 1,443 to 2,804 s each on 32 vCPUs (AMD EPYC, Intel Xeon)."]}